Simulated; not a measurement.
{"formula": "K2Ag4S3", "space_group": "C2/m", "property": "point defect", "of": {"defect": "Cl on S's site", "site": ["S", "4i", 0.354, 0, 0.4595]}, "method": {"name": "r²SCAN supercell at one k-point, searched from several starting structures in PBEsol, corrected for its size, and set against HSE06's band edges", "program": "VASP 6.6.1, with our DFT code for the band edges and the permittivity, and pydefect 0.10.1 for the correction"}, "notes": ["Charges from +1 to −1 were calculated, in a supercell of 54 atoms whose images lie 10.9 Å apart. There, at one mean-value k-point, away from Γ, VASP relaxed twelve defect structures with PBEsol, and then, with r²SCAN, the best at each charge that the defect held. A relaxation stops, often at its first step in the second functional, once it is predicted to gain under 4 meV more in the first or 8 meV in the second, and that gain is counted. One that runs out of steps may have up to 50 meV left. The size correction (after Kumagai and Oba) uses a static permittivity of 8 to 22 by axis, from our DFT code's perturbation theory with r²SCAN. That functional gives this crystal a direct gap of only 0.38 eV, so the permittivity is a rough one, from a coarse k-mesh that avoids the points of high symmetry. Of three sites it is on the one that is lowest at a charge of +1, by 0.00 and 0.27 eV in PBEsol. Its other charges were started only there, and on another site its levels may differ.", "Cl₂ is taken as no richer than at 1000 K and 1 bar, and all else is at 0 K.", "Only the nearest neighbours are listed, so longer bonds may be left out.", "The remaining notes are on the crystal's structure and ground state.", "r²SCAN puts Cu's and Ag's filled d levels too high, so such a compound's gap is typically 0.6 to 1.1 eV too narrow, and can close."], "values": {"host_band_gap_eV": 0.88, "stable_charges": [1, 0], "transition_levels": [{"charges": "+1/0", "above_valence_band_eV": 0.86, "below_conduction_band_eV": 0.02, "kind": "shallow donor"}], "formation_energy_with_fermi_level_at_valence_band_top_eV": {"+1": 0.65, "0": 1.5, "-1": 2.53}, "formation_energy_with_fermi_level_in_mid_gap_eV": 1.09, "growth_for_these_energies": {"favours_the_defect": "most", "chemical_potentials_from_elements_at_0_K_eV": {"Cl": -2.64, "S": -0.61}, "in_equilibrium_with": ["elemental Ag", "solid KAg₅S₃ from the Materials Project", "solid KCl from the Materials Project"]}}, "structure": {"cell": {"a": 17.573, "b": 4.265, "c": 11.586, "beta": 108.25}, "sites": [["K", "4i", 0.1679, 0, 0.3404], ["K", "4i", 0.3134, 0, 0.1587], ["Ag", "4i", 0.092, 0, 0.0111], ["Ag", "4i", 0.0888, 0, 0.5848], ["Ag", "4i", 0.4777, 0, 0.8677], ["Ag", "4i", 0.4868, 0, 0.6223], ["S", "4i", 0.0332, 0, 0.7753], ["S", "4i", 0.3378, 0, 0.886], ["S", "4i", 0.354, 0, 0.4595]], "relaxed_in": "r²SCAN", "starting_structure": "a measured one from the Crystallography Open Database"}, "ground_state": {"method": "r²SCAN", "program": "our DFT code", "energy_above_hull_meV_per_atom": 0, "magnetic_order": "none"}, "notes_on_the_results": {"notes": ["Aligned by the mean electrostatic potential, HSE06's valence-band top lies 0.42 eV below r²SCAN's, and its conduction-band bottom 0.09 eV above r²SCAN's, whose gap is 0.37 eV with the supercell's settings. Unless it is said below, a deep level stays put while those edges move, so its depth changes by that edge's shift.", "The level (+1/0) is shallow: no deeper state of its electron was found by a search that began in PBEsol, and a hydrogen-like model with a calculated band mass of 0.32 free-electron masses binds it by roughly 0.022 eV. No negative state was found to be stable in the gap (though the crossing (+1/−1) lies only 0.06 eV inside the conduction band).", "At a charge of +1, it has 4 Ag at 2.60 to 3.33 Å and 4 K at 3.04 to 3.45 Å, where S had 4 Ag at 2.48 to 3.22 Å and 4 K at 3.13 to 3.33 Å.", "At a charge of −1 it or the atoms near it can rearrange, but the best such structure that was found misses being stable by 0.15 eV where it comes nearest: it has 3 Ag at 2.84 to 2.94 Å and 4 K at 2.93 to 3.48 Å, where S had 4 Ag at 2.48 to 3.22 Å and 4 K at 3.13 to 3.33 Å (of which 1 Ag is now 3.88 Å away), and lies 0.6 Å off the site."], "on_the_method": {"known_error": "Twenty donors' levels were 0.15 eV from measured ones on average, but the seven deeper than 0.1 eV were 0.4 off and the worst 1.4; formation energies were 0.5 eV off for Schottky and Frenkel pairs, nearly all in halides, and a like calculation of neutral oxygen vacancies was 0.8 eV off."}}, "run_times": {"this_property": ["Our DFT code, r²SCAN single point (18 atoms, 36 k-points): 22 s on 4 vCPUs (Intel Xeon).", "Our DFT code, HSE06 single point, 2 runs (18 atoms, 60 k-points): 3.1 to 3.4 min each on 32 vCPUs (Intel Xeon).", "Our DFT code, r²SCAN single point with band energies (18 atoms, 60 k-points, bands at 4 k-points): 51 s on 4 vCPUs (Intel Xeon).", "Our DFT code, r²SCAN DFPT permittivity and Born charges with their ground state (18 atoms, 25 k-points): 9.2 min on 16 vCPUs (Intel Xeon).", "Our DFT code, r²SCAN DFPT Γ-point phonons with their ground state (18 atoms, 25 k-points): 14 min on 16 vCPUs (AMD EPYC).", "pydefect, finite-size charge corrections, 11 runs: 2 to 3 s each on 4 vCPUs (Intel Xeon), summing to 24 s.", "Its runs, timed or not, include those on the perfect crystal, and any on an element, but not those behind its hull of competing phases."]}}